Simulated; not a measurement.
{"formula": "YCo3", "space_group": "R-3m", "property": "optical response and colour of a metal", "method": {"name": "r²SCAN", "program": "dft", "known_error": "In our tests on 21 metals, its reflectance near 633 nm missed the measured one by 4 percentage points in the median, but by 19 to 28 in copper, TiN and AuAl₂, and in an earlier test by 38 in VN."}, "notes": ["The spectrum is that of independent particles, without local fields or spin–orbit coupling. The free electrons' damping isn't calculated, but taken as 0.1 eV. The transitions between bands are smeared by 0.1 eV, and their lifetimes, which would smooth peaks and dips, are left out.", "A reflectance is a flat surface's at normal incidence, and the colour is that of its mirror reflection in daylight. They and ε are means over polarisations. The film is free-standing and has that mean ε, and the sunlight is AM1.5G. The sphere is far smaller than the wavelength, and a value for a range is a mean over photon energy.", "These are the figures of the magnetic order that is given, and can change much with that order. The plasma energy and colour can be far off if the moments are false.", "The lowest plasmon is taken as the first energy at which ε₁ rises through zero with an ε₂ under 2, or under 5 if that zero is sharp. The strongest peak of energy loss can lie far higher. Over 8 eV ε₁ often grazes zero, so the plasmon can be many eV wide, and another zero could have counted. Its energy hasn't been tested against measurement.", "The remaining notes are on the crystal's structure and ground state.", "r²SCAN puts the magnetic metals Cr, Fe and Co too low in energy beside many of their compounds, so one that has been made can seem unstable, most of all where that element is among its competing phases.", "r²SCAN can give a metal moments that are too large, or that the real one lacks, and can choose the wrong order."], "structure": {"cell": {"a": 5.036, "c": 24.078}, "sites": [["Y", "3a", 0, 0, 0], ["Y", "6c", 0, 0, 0.142], ["Co", "3b", 0, 0, 0.5], ["Co", "6c", 0, 0, 0.3276], ["Co", "18h", 0.1737, 0.8263, 0.2531]], "relaxed_in": "r²SCAN", "starting_structure": "a measured one from the Crystallography Open Database"}, "values": {"unscreened_plasma_energy_of_free_electrons_eV": 3.12, "least_unscreened_plasma_energy_over_polarisations_eV": 3.06, "polarisation_of_plasmon_and_onset": "none, as they are those of the mean ε", "lowest_plasmon_eV": 14.2, "interband_onset_eV": null, "reflectance_percent": {"450 nm": 59, "550 nm": 58, "633 nm": 59, "650 nm": 59}, "permittivity_at_633_nm": {"ε1": -2.4, "ε2": 25}, "interband_ε2": {"0.5 eV": 77, "0.75 eV": 58, "1 eV": 40, "1.25 eV": 33, "1.5 eV": 30, "2 eV": 24, "3 eV": 13, "5 eV": 6.7}, "plasmonic_quality_−ε1/ε2_at_633_nm": 0.1, "colour_CIELAB": {"L*": 81, "a*": 0, "b*": 0, "C*": 0}, "sunlight_absorbed_by_an_opaque_piece_percent": 38, "daylight_through_a_10_nm_film_percent": 19, "width_of_hyperbolic_range_eV": 0.0, "absorption_of_a_small_sphere_in_water_um2_per_um3": {"400 to 700 nm": 14, "700 to 1350 nm": 4.4}, "mean_interband_ε2_from_800_to_2500_nm": 45}, "ground_state": {"method": "r²SCAN", "program": "dft", "energy_above_hull_meV_per_atom": 42, "magnetic_order": "ferromagnetic"}, "notes_on_the_results": {"notes": ["The free electrons' plasma energy is 3.12 eV (3.1 across c and 3.2 along c). The mean ε₁ first rises through zero at 9.02 eV, but with an ε₂ of 2.2 that is too damped to count as a plasmon. With such a loss a zero counts only if its width is under a fifth of its energy, and this one's width is 4.67 eV. The lowest zero that is sharp, or has little loss, is the plasmon at 14.20 eV.", "The mean ε₂ of the transitions between bands is already over 1 at 0.3 eV, the lowest energy that is looked at, so no onset is given. A clear window, in which it stays under 1 just above the plasmon, is looked for only where the plasmon lies under 5 eV.", "The absorption of a small sphere of it in water has no strong, clear peak between 0.5 and 5 eV, but rises to 78 μm² per μm³ by 5 eV. The sphere's plasmon needs ε₁ near −3.5 and a small ε₂."]}, "run_times": {"this_property": ["r²SCAN single point with independent-particle optics (12 atoms, 500 k-points, 115 empty bands, spin-polarised): 37 min on 16 vCPUs (AMD EPYC)."]}}